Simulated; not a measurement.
{"formula": "Rb4Ge(P2Se6)2", "space_group": "Pca2_1", "property": "relaxed structure and ground state", "method": {"name": "PBE", "program": "dft", "in_general": "The crystal is relaxed with density functional theory in a plane-wave PAW code, using PBE, a GGA functional, with spin. DFT starts from a learned potential's guess (PET-MAD or PET-OMat) where that lies near the starting structure, and from the starting structure too where the guess goes far. A few collinear magnetic orders are tried wherever a moment survives, and the relaxation keeps the starting symmetry unless such an order lowers it. All this is at 0 K, for perfectly ordered crystals, without zero-point energy, spin–orbit coupling, a Hubbard U or long-range dispersion forces."}, "values": {"volume_Å3_per_atom": 33.5, "density_g_per_cm3": 3.51, "formation_energy_eV_per_atom": -0.561, "band_gap_eV": 1.48, "least_direct_gap_eV": 1.48, "magnetic_order": "none"}, "structure": {"cell": {"a": 14.992, "b": 7.519, "c": 24.966}, "sites": [["Rb", "4a", 0.0399, 0.2045, 0], ["Rb", "4a", 0.1254, 0.3111, 0.4007], ["Rb", "4a", 0.1669, 0.7188, 0.1184], ["Rb", "4a", 0.1766, 0.6823, 0.7768], ["Ge", "4a", 0.0744, 0.1571, 0.6934], ["P", "4a", 0.0477, 0.7484, 0.305], ["P", "4a", 0.0922, 0.1906, 0.84], ["P", "4a", 0.0991, 0.3641, 0.5635], ["P", "4a", 0.2018, 0.1419, 0.5791], ["Se", "4a", 0.0121, 0.7337, 0.0166], ["Se", "4a", 0.056, 0.9595, 0.2369], ["Se", "4a", 0.0524, 0.4854, 0.2696], ["Se", "4a", 0.054, 0.4419, 0.6501], ["Se", "4a", 0.0899, 0.9363, 0.8793], ["Se", "4a", 0.1105, 0.9402, 0.6261], ["Se", "4a", 0.1331, 0.4176, 0.8872], ["Se", "4a", 0.1456, 0.8128, 0.3647], ["Se", "4a", 0.1937, 0.2332, 0.1321], ["Se", "4a", 0.1676, 0.5927, 0.5302], ["Se", "4a", 0.184, 0.192, 0.7631], ["Se", "4a", 0.2383, 0.0222, 0.5041]], "relaxed_in": "PBE", "starting_structure": "a measured one from the Crystallography Open Database", "before_relaxation": {"space_group": "Pca2_1", "cell": {"a": 14.188, "b": 7.357, "c": 24.291}, "sites": [["Rb", "4a", 0.0294, 0.2111, 0], ["Rb", "4a", 0.1237, 0.3074, 0.3995], ["Rb", "4a", 0.1662, 0.6952, 0.1264], ["Rb", "4a", 0.1766, 0.6883, 0.7736], ["Ge", "4a", 0.08, 0.1574, 0.6939], ["P", "4a", 0.0488, 0.7488, 0.3057], ["P", "4a", 0.096, 0.1982, 0.841], ["P", "4a", 0.108, 0.3542, 0.5614], ["P", "4a", 0.2109, 0.1284, 0.5774], ["Se", "4a", 0.0144, 0.7388, 0.0187], ["Se", "4a", 0.0558, 0.9624, 0.2372], ["Se", "4a", 0.0603, 0.4869, 0.2678], ["Se", "4a", 0.0669, 0.4436, 0.649], ["Se", "4a", 0.0948, 0.941, 0.881], ["Se", "4a", 0.1139, 0.9334, 0.6271], ["Se", "4a", 0.1322, 0.4314, 0.8887], ["Se", "4a", 0.1488, 0.8162, 0.3677], ["Se", "4a", 0.1784, 0.2152, 0.1311], ["Se", "4a", 0.1843, 0.5721, 0.5247], ["Se", "4a", 0.1934, 0.1947, 0.7644], ["Se", "4a", 0.2451, 0.0124, 0.5003]]}}, "measured": ["The calculation began from the structure of COD 4119042 (Morris et al., Journal of the American Chemical Society, 2012, doi:10.1021/ja309386e)."], "notes_on_the_results": {"notes": ["Relaxed Rb₄Ge(P₂Se₆)₂: space group Pca2_1, 84 atoms in the primitive cell, 33.50 Å³ per atom, 3.51 g/cm³", "Neighbours: Rb1 and Rb2 have 8 Se at 3.53 to 4.03 Å [more Se from 4.38 Å]. Rb3 has 8 Se at 3.45 to 3.92 Å [1 more Se at 4.50 Å]. Rb4 has 7 Se at 3.45 to 4.08 Å [2 more Se at 4.33 to 4.35 Å]. Ge has 4 Se (2 at 2.40, 1 at 2.41 and 1 at 2.42 Å) [GeSe₄ tetrahedron, angles 105 to 115°]. P1, P2, P3 and P4 have 3 Se at 2.15 to 2.36 Å and 1 P at 2.30 to 2.32 Å. Se1 has 1 P at 2.17 Å and 4 Rb (3 at 3.45 to 3.59 and 1 at 4.02 Å). Se2 has 1 P at 2.33 Å, 1 Ge at 2.40 Å (P–Se–Ge 92°) and 1 Rb at 3.84 Å. Se3 has 1 P at 2.17 Å and 2 Rb at 3.66 and 3.69 Å. Se4 has 1 P at 2.34 Å, 1 Ge at 2.42 Å (P–Se–Ge 99°) and 2 Rb at 3.61 and 4.08 Å. Se5, Se7, Se8, Se9, Se10 and Se12 have 1 P at 2.15 to 2.17 Å and 3 Rb at 3.45 to 4.03 Å. Se6 and Se11 have 1 P at 2.36 Å, 1 Ge at 2.40 to 2.41 Å (P–Se–Ge 92 to 101°) and 2 Rb at 3.70 to 4.02 Å. The shortest Rb–P distance is 3.87 Å.", "DFT ends in this structure both from the starting structure and from a learned potential's guess.", "Formation energy: −0.561 eV per atom, from bcc Rb (space group Im-3m), Ge (space group Fd-3m), black P (space group Cmce; measured enthalpies usually start from red P or else from white P, which lies higher) and trigonal Se (space group P3_121).", "Magnetism: no moments survive from a start with parallel spins.", "Band gap (PBE): 1.48 eV, direct, at a point near k = (0, 0.24, 0). The valence bands are as high at Γ, to within 0.01 eV. Here k is in the reciprocal axes of the conventional cell."]}, "run_times": {"this_calculation": ["The learned potential PET-MAD, first guess at the structure, which DFT may not use (84 atoms): 20 s on 4 vCPUs (AMD EPYC).", "PBE single point, 3 runs (84 atoms): from 68 s (16 k-points) to 94 s (6 k-points, spin-polarised) on 16 vCPUs, summing to 4.1 min.", "PBE relaxation, 2 runs (84 atoms, 9 steps): 74 s (4 k-points) and 12 min (6 k-points) on 16 vCPUs.", "PBE single point with band energies, 2 runs (84 atoms, 6 k-points): 2.8 min (bands at 27 k-points) and 4.2 min (bands at 49 k-points) on 16 vCPUs (AMD EPYC).", "Together these used 6.5 vCPU-hours."]}}